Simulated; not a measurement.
{"formula": "YSi2", "space_group": "P6/mmm", "property": "phonon-limited electrical resistivity", "method": {"name": "An attempt at harmonic phonons and their coupling to the electrons by linear response in r²SCAN, without spin–orbit coupling, and then at the Boltzmann equation, whose result our own script scales to the converged plasma energy", "program": "dft", "known_error": "In our tests, several metals that have been made had an imaginary phonon in PBEsol, and of the 48 that didn't, three had one in r²SCAN."}, "notes": ["The DFT code relaxed the crystal again in r²SCAN, where its volume is the same. Linear response gave its harmonic phonons and their coupling to the electrons, on a mesh that stands for a supercell 12 Å wide. The electrons' smearing of 0.4 eV, with which the phonons were calculated, can hide a weak charge-density wave. For the sums over the Fermi surface, the phonons and their coupling were interpolated onto a much denser mesh.", "The remaining notes are on the crystal's structure and ground state.", "A real form can lie above another if it is made at high pressure or temperature. DFT can also misrank two forms, as r²SCAN puts rutile above anatase, and hcp Co above bcc."], "caution": "Some of these results are doubtful; see the notes after them.", "structure": {"cell": {"a": 4.066, "c": 4.002}, "sites": [["Y", "1a", 0, 0, 0], ["Si", "2d", "1/3", "2/3", 0.5]], "relaxed_in": "r²SCAN", "starting_structure": "a calculated one from the Materials Project"}, "values": {"resistivity_300K_microohm_cm": null}, "ground_state": {"method": "r²SCAN", "program": "dft", "energy_above_hull_meV_per_atom": 96, "magnetic_order": "none"}, "notes_on_the_results": {"notes": ["No value is given. In r²SCAN it has an imaginary harmonic phonon, of 2.0i meV at q = (0.13, 0.13, 0) in the reciprocal axes of the cell that is given, but the energy's curvature along that mode is only −0.044 eV/Å². That is small enough to be an error of the meshes or the functional. In that phonon, Si has 70% of the atoms' mean square displacement and Y 30%. That displacement is 100% in the plane of a and b. Of the mean square motion between Si and its nearest neighbours (Si), 1% is along the bonds and the rest across them. There were 7 runs, in which the phonons' mesh, the k-points and the Fermi surface's mesh stood for supercells of the following widths. At 12, 36 and 96 Å, some phonons came out imaginary between the calculated wavevectors, and λ was 1.13. At 16, 32 and 112 Å, some phonons came out imaginary between the calculated wavevectors. At 20, 40 and 112 Å, a calculated phonon was imaginary, at 2.7i meV. At 20, 60 and 112 Å, a calculated phonon was imaginary, at 2.2i meV. At 24, 72 and 112 Å, the same happened. At 28, 56 and 112 Å, a calculated phonon was imaginary, at 2.0i meV. At 32, 64 and 112 Å, the same happened. The last run that gave numbers is the one at 12, 36 and 96 Å.", "The run's numbers follow all the same. They may be far off.", "By the Boltzmann equation, phonons give a perfect crystal 25.1 μΩ cm at 300 K, as the inverse of its mean conductivity. It is 20.9 in the plane of a and b, and 41.6 along c.", "Carriers, in r²SCAN: a plasma energy of 7.08 eV, 0.64 states per eV per atom at the Fermi level, and a root mean square speed of 0.75 × 10⁶ m/s. The plasma energy is a root mean square over directions. It is 7.81 in the plane of a and b, and 5.31 along c. The density of states is averaged over much less than 0.1 eV, and a mean over that range differs from it.", "Scattering: λ = 1.13, and λ_tr = 1.17 with each collision counted by how much it turns the current. Half of λ_tr comes from phonons under 15.7 meV. The lifetime, by Drude's formula, is 3.89 fs.", "In μΩ cm, the resistivity is 1207 λ_tr over the square of the plasma energy in eV, times 0.94 for how fully 300 K excites the phonons, and times 0.95 for the rest: the current favours the states that scatter least, and the bands change within kT of the Fermi level. With only the temperature and the phonons' excitation changed, as in Ziman's formula, it rises by 0.374% per K at 300 K, and falls to 3.8 μΩ cm at 77 K, where that formula errs high. Half of the resistivity at 77 K comes from phonons under 12.8 meV.", "The mean free path, weighted by the current, is 3.50 nm. A square wire 8 nm wide along a, the best of three directions at right angles, would have 27.7 μΩ cm, if its walls scatter every electron diffusely. Wires in other directions may differ: in our two tests on cubic metals, they gave up to 7% more in NiAl, and about twice as much in ReO₃.", "By Drude's formula, the resistivity is scaled from the plasma energy on the Fermi surface's mesh to the converged one. The mean free path isn't scaled, and its change with the mesh isn't given. With an eighth of the points on the mesh for the Fermi surface, the resistivity comes out within 1%, and the wire's differs by 6%. The full mesh's density of states is within 3% of the converged one. These numbers are from the run at 12, 36 and 96 Å. The usual correction of the interpolated phonons, from the Fermi surface's mesh, couldn't be had, so they are interpolated plainly, which can put λ a fifth or more off.", "The remaining notes are on the crystal's structure and ground state.", "Another structure of this formula, one from the Materials Project in space group I4_1/amd, lies 17 meV per atom below the crystal."]}, "run_times": {"this_property": ["r²SCAN single point (3 atoms, 6×6×6 k-mesh): 2 s on 4 vCPUs (Intel Xeon 6975P-C).", "r²SCAN relaxation, 2 runs (3 atoms, 5 steps): 9 s (9×9×9 k-mesh) and 14 s (4,352 k-points) on 4 vCPUs (Intel Xeon).", "r²SCAN DFPT electron–phonon coupling with its ground state, Boltzmann resistivity and Eliashberg equations (3 atoms, 9×9×9 k-mesh, 3×3×3 q-mesh, 24×24×24 fine k- and q-mesh): 5.8 min on 16 vCPUs (AMD EPYC).", "r²SCAN DFPT electron–phonon coupling with its ground state, Boltzmann resistivity and Eliashberg equations, stopped early after an imaginary phonon (3 atoms, 8×8×8 k-mesh, 4×4×4 q-mesh): 12 min on 16 vCPUs (AMD EPYC).", "r²SCAN DFPT electron–phonon coupling with its ground state, Boltzmann resistivity and Eliashberg equations, stopped early after an imaginary phonon, 5 runs (3 atoms): from 2.0 min (10×10×10 k-mesh, 5×5×5 q-mesh) to 1.7 h (16×16×16 k-mesh, 8×8×8 q-mesh) on 60 vCPUs (Intel Xeon), summing to 3.7 h.", "Together these used 228 vCPU-hours."]}}